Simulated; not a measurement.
{"formula": "NbV3Ga2", "space_group": "C2/m", "property": "plasma frequency and Fermi velocity", "method": {"name": "r²SCAN", "program": "The DFT code and BoltzTraP2 26.3.1", "known_error": "In our tests on 28 metals, its plasma frequencies missed the measured ones by 13% in the median and were mostly too high, most of all in the magnets Fe and FeSn, at 1.7 and 2.6 times the measured."}, "notes": ["BoltzTraP2 interpolated the bands from 2438 irreducible k-points. The sums over the Fermi surface are at 300 K, without spin–orbit coupling. The plasma frequency is Drude's, unscreened. All electrons are taken to have one mean free path λ, which isn't calculated. Correlations that make electrons heavier are left out."], "values": {"plasma_frequency_eV": 2.43, "rms_fermi_velocity_1e5_m_per_s": 2.46, "resistivity_times_mean_free_path_1e-16_ohm_m2": 21.8, "lowest_plasma_frequency_eV": 2.28, "highest_plasma_frequency_eV": 2.63, "resistivity_times_mean_free_path_along_best_axis_1e-16_ohm_m2": 18.8, "resistivity_times_mean_free_path_along_worst_axis_1e-16_ohm_m2": 23.9}, "structure": {"cell": {"a": 12.643, "b": 4.254, "c": 8.759, "beta": 132}, "sites": [["Nb", "4i", 0.0885, 0, 0.4644], ["V", "4i", 0.079, 0, 0.9383], ["V", "4i", 0.2618, 0, 0.8702], ["V", "4i", 0.426, 0, 0.8018], ["Ga", "4i", 0.2266, 0, 0.329], ["Ga", "4i", 0.3981, 0, 0.2594]], "relaxed_in": "r²SCAN", "starting_structure": "a calculated one from the Alexandria database"}, "ground_state": {"method": "r²SCAN", "program": "dft", "energy_above_hull_meV_per_atom": 121, "magnetic_order": "none"}, "notes_on_the_results": {"notes": ["The plasma frequency is 2.63 eV at 2° from c, 2.38 at 2° from the normal to the bc plane and 2.28 along b, with a root mean square of 2.43. On their own k-mesh, these sums have 0.55 states per eV and atom at the Fermi level.", "The resistivity times λ is 18.8 × 10⁻¹⁶ Ω m² at 20° from the normal to the ab plane, 23.5 along b and 23.9 at 20° from a, with a harmonic mean of 21.8."]}, "run_times": {"this_property": ["r²SCAN single point with band energies, 8 runs (12 atoms, 288 k-points): from 20 s (bands at 119 k-points) to 79 s (bands at 1,219 k-points) on 16 vCPUs (Intel Xeon), summing to 5.8 min.", "BoltzTraP2, band interpolation and Boltzmann transport, 4 runs (12 atoms, 7 bands): from 3 s (119 irreducible k-points) to 26 s (2,438 irreducible k-points) on 4 vCPUs (Intel Xeon), summing to 38 s.", "Together these used 95 vCPU-minutes."]}}